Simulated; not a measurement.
{"formula": "In2PuO6", "space_group": "P4_2/mnm", "property": "magnetic ground state among collinear orders", "method": {"name": "r²SCAN+U (U = 1 eV on Pu)", "program": "dft", "known_error": "Our tests don't give its error for the magnetic order of a compound of Np or Pu, and it can choose the wrong order, or give one to a crystal that really has none."}, "notes": ["The moments are spins alone, and a site's is that within a sphere whose radius is about 0.4 of its atom's shortest bond.", "A label such as O1 counts that element's sites, in the structure's order.", "The values with spin–orbit coupling rest on a further run, with no atom moved and the spins started along c. All the others leave it out. A small change in an actinide's spin doesn't show that the coupling matters little.", "The moments on plutonium are the spins alone, without the orbital moment, which opposes the spin and is usually as large or larger. The real moments on plutonium, and their order, may be quite different, or they may vanish.", "With spin–orbit coupling a gap in r²SCAN+U is usually too narrow, so it needn't be nearer the real one than the gap without."], "caution": "Some of these results are doubtful; see the notes after them.", "structure": {"cell": {"a": 4.956, "c": 9.844}, "sites": [["In", "4e", 0, 0, 0.335], ["Pu", "2a", 0, 0, 0], ["O", "4f", 0.2991, 0.2991, 0], ["O", "8j", 0.3087, 0.3087, 0.3402]], "relaxed_in": "r²SCAN+U (U = 1 eV on Pu)", "starting_structure": "a calculated one from the Alexandria database"}, "values": {"magnetic_order": "ferromagnetic", "kind_of_order_is_decided_in_this_method": true, "net_moment_μB_per_formula_unit": 2.0, "magnetisation_T": 0.19, "site_moments_μB": {"Pu": 2.23, "O1": -0.06, "O2": -0.12}, "with_spin_orbit": {"sizes_of_spin_moments_μB": {"Pu": 2.04}, "net_spin_moment_μB_per_formula_unit": 1.91}, "without_it_on_the_same_k_points": {"sizes_of_spin_moments_μB": {"Pu": 2.23}, "net_spin_moment_μB_per_formula_unit": 2.0}, "list_of_orders": [{"order": "parallel spins", "energy_meV_per_magnetic_atom": 0}, {"order": "spins opposed in half of the Pu–Pu pairs at 4.96 Å and 1/4 at 6.04 Å", "energy_meV_per_magnetic_atom": 0.9}, {"order": "spins opposed in half of the Pu–Pu pairs at 4.96 Å and half at 6.04 Å", "energy_meV_per_magnetic_atom": 1.5}, {"order": "spins opposed in none of the Pu–Pu pairs at 4.96 Å and half at 6.04 Å", "energy_meV_per_magnetic_atom": 1.5}, {"order": "spins opposed in all of the Pu–Pu pairs at 4.96 Å and half at 6.04 Å", "energy_meV_per_magnetic_atom": 2.5}]}, "ground_state": {"method": "r²SCAN+U", "program": "dft", "energy_above_hull_meV_per_atom": 121}, "notes_on_the_results": {"notes": ["By their coarse meshes of k-points, the list's energies can be several meV off.", "This is the lowest state found from seven collinear starts. The list's distances and energies, per Pu, are from rougher runs with fewer k-points, on the structure relaxed from parallel spins. With the full k-points, and relaxed only where that promised a gain, the best other state of short period (spins opposed in all of the pairs at 4.96 Å and half at 6.04 Å) lies 2.6 meV per Pu higher. An order that turns over less often, as with two layers up and two down, or unevenly, as with one spin in four, lies closer to parallel spins, at +1.0 meV per Pu with the full k-points, but isn't counted as the best other state. At least one more order whose period is longer than the shortest in its direction lies closer too, and isn't counted either. The gap depends on the magnetic order: on the k-points of the final runs in r²SCAN+U, an order with opposed spins at +2.6 meV per Pu has a gap about 0.3 eV wider than the given order's. The list leaves out further states, from +3.1 up.", "The electrons with a U may settle in several states, and this is the lowest that a search found in this cell."]}}